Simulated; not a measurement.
{"formula": "NaLaBe2H8", "space_group": "P-3", "property": "relaxed structure and formation energy", "method": {"name": "r²SCAN", "program": "dft", "known_error": "On compounds other than oxides and halides in our tests, it missed measured formation enthalpies by 0.06 eV per atom and volumes by 1.6% on average. Its competing phases and elements may have used any of our builds. Put on one zero, their energies agreed within 0.13 meV per atom in nine of ten, but about one magnetic run in fifty ended in another state."}, "notes": ["A learned potential took the relaxation's first steps, and DFT finished it. No distortion of lower symmetry was looked for, except any that an order of spins or orbitals brings, so the crystal may be unstable against one.", "The hull is built from a list of measured and predicted phases of these elements, in the same method. Most of those were relaxed by a learned potential and then loosely by DFT, which in a few left the potential's cell as it was.", "The formation energy leaves out zero-point energy, which matters with so much hydrogen.", "A label such as H1 counts that element's sites, in the structure's order.", "The formation energy is relative to bcc Na, double hcp La, hcp Be and H₂ molecules.", "Our list of phases has no other structure of this formula, so none was compared.", "The gap in r²SCAN is typically 20 to 30% too narrow, by our tests."], "values": {"formation_energy_eV_per_atom": -0.363, "energy_above_hull_meV_per_atom": 1, "cohesive_energy_eV_per_atom": 2.97, "band_gap_eV": 3.9, "gap_is_direct": false, "least_direct_gap_eV": 3.94, "density_g_per_cm3": 2.36, "volume_Å3_per_atom": 11.02, "magnetic_order": "none", "dimensions_of_bonding": 3, "is_polar": false, "nearest_neighbours_Å": {"Be–H": 1.41, "Na–H": 2.23, "La–H": 2.41}, "neighbours": {"Na": "6 H at 2.23 Å", "La": "12 H (6 at 2.41 and 6 at 2.64 Å) [LaH₁₂ cuboctahedron]", "Be": "4 H (3 at 1.41 and 1 at 1.48 Å) [BeH₄ tetrahedron, angles 104 to 115°]", "H1": "1 Be at 1.48 Å and 3 La at 2.64 Å", "H2": "1 Be at 1.41 Å, 1 Na at 2.23 Å and 1 La at 2.41 Å"}, "shortest_distances_of_other_pairs_Å": {"La–Be": 3.09, "Na–Be": 3.34, "Na–La": 3.66}, "lowest_mixture_of_other_formulas": [{"formula": "LaBe2H7", "space_group": "C2/m", "share_of_atoms": 0.417, "formation_energy_eV_per_atom": -0.339, "structure_is_from": "our own calculations"}, {"formula": "NaBeH3", "space_group": "P2_12_12_1", "share_of_atoms": 0.417, "formation_energy_eV_per_atom": -0.262, "structure_is_from": "our own calculations"}, {"formula": "LaH3", "space_group": "P6_3cm", "share_of_atoms": 0.167, "formation_energy_eV_per_atom": -0.683, "structure_is_by_analogy": true}], "energy_above_that_mixture_meV_per_atom": 1}, "structure": {"cell": {"a": 4.569, "c": 7.316}, "sites": [["Na", "1a", 0, 0, 0], ["La", "1b", 0, 0, 0.5], ["Be", "2d", "1/3", "2/3", 0.2793], ["H", "2d", "1/3", "2/3", 0.4818], ["H", "6g", 0.0704, 0.3404, 0.2341]], "relaxed_in": "r²SCAN", "before_relaxation": {"source": "a calculated one from the Alexandria database", "space_group": "P-3", "cell": {"a": 4.519, "c": 7.321}, "sites": [["Na", "1a", 0, 0, 0], ["La", "1b", 0, 0, 0.5], ["Be", "2d", "1/3", "2/3", 0.2797], ["H", "2d", "1/3", "2/3", 0.4821], ["H", "6g", 0.0596, 0.34, 0.2341]]}}, "notes_on_the_results": {"notes": ["Through its 6 H, Na shares faces with 2 La, and corners with 6 Be. Through its 12 H, La shares faces with 2 Na, and edges with 6 La and 6 Be. Through its 4 H, Be shares edges with 3 La, and corners with 3 Na.", "The relaxed crystal is itself among the listed phases, one from Alexandria.", "No moments survive from a start with parallel spins.", "The band gap is indirect, from a point near k = (0.15, 0.11, 0.41) to a point near k = (0.02, 0.06, 0.5). At their nearest, the two edges' k-points lie 0.27 Å⁻¹ apart. The least direct gap lies at A. Here k is in the reciprocal axes of the conventional cell."]}, "run_times": {"relaxation_and_ground_state": ["The learned potential PET-MAD, first guess at the structure, which DFT may not use (12 atoms): 10 s on 4 vCPUs (AMD EPYC).", "r²SCAN single point, 2 runs (12 atoms): 7 s (75 k-points, spin-polarised) and 9 s (320 k-points) on 4 vCPUs.", "r²SCAN relaxation (12 atoms, 75 k-points, 5 steps): 10 s on 4 vCPUs (AMD EPYC).", "r²SCAN single point with band energies, 3 runs (12 atoms, 81 k-points): from 6 s (bands at 26 k-points) to 10 s (bands at 100 k-points) on 4 vCPUs (AMD EPYC), summing to 25 s.", "Together these used 4.1 vCPU-minutes."]}}